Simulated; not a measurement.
{"property": "hyperfine couplings of a paramagnetic defect, as ESR and ENDOR would see them", "host": "wurtzite AlN", "formula": "AlN", "defect": "Si on a site of Al next to an interstitial N", "symbol": "Si_Al–N_i", "charge": 1, "spin_S": "1/2", "method": "Every coupling is calculated by DFT, and not measured, in the plane-wave PAW program VASP 6.6.1 (a patched build), with the tensors as in Szász, Hornos, Marsman and Gali (Phys. Rev. B 88, 075202). Each is under its method's name: the screened hybrid HSE06; DD-PBE0, an unscreened hybrid with a share of 1/ε∞ = 0.236 of exact exchange (with ε∞ from r²SCAN in our DFT code); the meta-GGA r²SCAN; or the GGA PBEsol. With less exact exchange a trapped carrier tends to spread further. The cell has 160 sites, on r²SCAN's lattice from our DFT code, with the Γ point alone, a cutoff of 400 eV and the PAW files Al_GW, N and Si_GW. The starting structure and the spin came from an earlier search over sites, shapes and spins, in r²SCAN and HSE06 in our DFT code. HSE06 relaxed it at that spin, aiming at forces under 0.05 eV/Å. Each method was then made self-consistent at that one structure and spin, from HSE06's orbitals. To show the one k-point's error, which is probably smaller in the hybrids, PBEsol was also run on a 2×2×2 Monkhorst–Pack mesh. The contact term includes VASP's perturbative term for the core's polarisation at N, which VASP finds with a GGA's potential in every method. It leaves out the frozen core's polarisation at Al and Si. The calculation is scalar-relativistic, with no spin–orbit coupling, and so has no g shift and no orbital term. It has no vibrations either. Nuclear spins, moments and abundances are from EasySpin's table, after Stone (IAEA INDC(NDS)-0658 and 0650).", "lab_check": "For nuclei other than transition-metal guests' own, the method passed its check against 73 measured couplings of 45 centres: HSE06's median error in a coupling's size was 7%, with 65 within 30%. DD-PBE0's was 7%, r²SCAN's 10% and PBEsol's 19%. HSE06's median error in 16 measured quadrupole couplings' sizes was 8%, and 58 of 71 centres had the point group of their source's model. Signs weren't checked, and many of the measured values were read from abstracts or from others' tables. Another 8 measured centres have no finished calculation.", "known_error": "In tests in HSE06 on a few centres, the largest coupling of the atom with the most spin changed by up to 7% in a cell twice as large (5 centres, in SiC, AlN, Si₃N₄ and HfO₂), by up to 3% with a higher cutoff and finer grids (9 centres), and by under 1% when relaxed further (10). In the first two of those tests, weaker couplings changed by up to 11% and 6%. All of those were at the Γ point. For five more centres in smaller cells of InGaZnO₄, In₂O₃ and ZnO, three of them at a mean-value point, the higher cutoff and finer grids changed none by over 4%. In narrower gaps the spin reaches further, and the errors are larger: for Se⁺ in Si, in PBEsol, 512 sites on a mesh changed the nearest Si's coupling by about 20%, and a weaker one by over a factor of two. Each PAW file was tested on a few small radicals or free ions, against all-electron X2C in PySCF in the same functional, with the coupling's operator by our own code. Each isotope below has VASP's error in a for the worst test with s-like spin, and for the worst with pure p or d spin, whose a comes from polarisation alone, where there was such a test. Those errors are percentages of the all-electron HSE06 value, and a positive one lies on the side away from zero. With p or d spin, much of r²SCAN's and PBEsol's difference from HSE06 in a is this error in the core's treatment, so b and the atoms' spins compare the functionals more fairly. The field gradients weren't tested in that way. Quadrupole couplings of B, Zn, Ga, Ge and In may be somewhat off. Searching 61 defects again, with three times the random moves, found a lower state at 7 of their 183 stable charges (4%).", "definitions": "Couplings are for H = S·A·I, with the state's whole spin S, and include the sign of the isotope's magnetic moment. The isotropic part a is the contact term. The axial part b is half of the dipolar principal value of largest size, so an axial tensor has a + 2b along its axis and a − b across it. At g = 2, 28.0 MHz splits a line by 1 mT. Vzz is the electric field gradient's principal value of largest size, and η is |Vxx − Vyy|/|Vzz|. In the methods other than HSE06, b and Vzz are from the principal values whose axes lie nearest to HSE06's. An atom's spin is the net spin, in electrons, of all the space that is nearer to it than to any other atom, so a vacancy's is shared among its neighbours. The parts by angular momentum are those within its PAW sphere, which misses much of a diffuse orbital and can take in some of a neighbour's. Places are in Å from the defect's middle. They and the axes are in the Cartesian frame of the primitive cell below. A small v is a vacancy.", "notes": ["The quadrupole coupling of Al may be somewhat too small, through its PAW file."], "structure_in_HSE06": {"in_words": "One Si lies 0.39 Å from a 4-fold site of Al, with 4 N at 1.70 to 1.76 Å. One N lies 0.88 Å from a 4-fold site of N, with 1 N at 1.35 Å, 1 Si at 1.70 Å and 3 Al at 2.17 to 2.24 Å. Those two atoms are 1.70 Å apart.", "atoms_as_element_x_y_z_spin": ["N -0.74 -0.42 0.00 0.49", "Si 0.74 0.42 0.00 0.01", "N -1.49 -0.88 -1.02 0.33", "N 1.98 -0.56 -0.71 0.01", "N 0.52 2.00 -0.71 0.01", "N 0.65 0.36 1.76 0.01", "Al -1.07 -0.63 2.13 0.00", "Al -2.83 0.25 -0.14 0.02", "Al -1.20 -2.61 -0.15 0.02"]}, "spin_on_all_atoms_by_element": {"HSE06": {"Al": 0.05, "N": 0.94, "Si": 0.01}, "DD-PBE0": {"Al": 0.05, "N": 0.93, "Si": 0.01}, "r²SCAN": {"Al": 0.05, "N": 0.94, "Si": 0.01}, "PBEsol": {"Al": 0.07, "N": 0.91, "Si": 0.02}, "PBEsol on the mesh": {"Al": 0.07, "N": 0.92, "Si": 0.02}}, "isotopes": {"¹⁴N": {"I": "1", "γ/2π_MHz/T": 3.078, "Q_barn": 0.02044, "natural_abundance_percent": 99.632, "tests_on_radicals": {"with s-like spin": {"all_electron_a_in_HSE06_MHz": 127, "VASP's_error_percent": {"HSE06": 2, "r²SCAN": 13, "PBEsol": 5}}, "with pure p spin": {"all_electron_a_in_HSE06_MHz": 26.2, "VASP's_error_percent": {"HSE06": 6, "r²SCAN": 67, "PBEsol": 22}}, "VASP's_error_in_b_in_HSE06_percent": 3}}, "²⁹Si": {"I": "1/2", "γ/2π_MHz/T": -8.465, "natural_abundance_percent": 4.6832, "tests_on_radicals": {"with s-like spin": {"all_electron_a_in_HSE06_MHz": -416, "VASP's_error_percent": {"HSE06": 1, "r²SCAN": -5, "PBEsol": 2}}, "with pure p spin": {"all_electron_a_in_HSE06_MHz": -145, "VASP's_error_percent": {"HSE06": 3, "r²SCAN": -15, "PBEsol": 8}}, "VASP's_error_in_b_in_HSE06_percent": -1}}, "²⁷Al": {"I": "5/2", "γ/2π_MHz/T": 11.103, "Q_barn": 0.1466, "natural_abundance_percent": 100.0, "tests_on_radicals": {"with s-like spin": {"all_electron_a_in_HSE06_MHz": 640, "VASP's_error_percent": {"HSE06": -1, "r²SCAN": -5, "PBEsol": 0}}, "with pure p spin": {"all_electron_a_in_HSE06_MHz": -118, "VASP's_error_percent": {"HSE06": 4, "r²SCAN": 11, "PBEsol": -4}}, "VASP's_error_in_b_in_HSE06_percent": 0}}}, "about_the_shells": "No symmetry was imposed on the runs. The approximate point group has those of the crystal's operations that keep the nearby atoms within 0.07 Å (0.2 Å in a flexible network, if its bonds match), and the main spins and their couplings within 15%, in HSE06 or on a mesh if one was run. Spins and tensors are averaged over it, since the supercell and its k-point often have less symmetry than the defect. Where they split like nuclei by more than that, the group found is too low. A shell is the nuclei of one element that lie about as far from the defect's middle and whose principal values match within about 5% of the largest, by symmetry or by chance. Its values are their mean, and its place, neighbours and axis are those of one of them. Only the defect's own atoms, those with the most spin and the most strongly coupled are given, and none that lies nearly as close to the defect's image in the next cell. The values are for one frozen structure, whose spin can be gathered on fewer atoms than ESR finds. A real centre that hops or tunnels between like distortions shows their average, and one on another of the host's sites may differ.", "approximate_point_group": "Cs", "shells": [{"nucleus": "¹⁴N", "count": 1, "role": "the defect's own and the one with the most spin in HSE06", "place_Å": "-0.74 -0.42 0.00", "neighbours": "1 N at 1.35 Å, 1 Si at 1.70 Å and 3 Al at 2.17 to 2.24 Å", "spin_on_each_atom": {"HSE06": 0.486, "DD-PBE0": 0.485, "r²SCAN": 0.475, "PBEsol": 0.434, "PBEsol on the mesh": 0.433}, "spin_in_its_sphere_in_HSE06": {"s": 0.011, "p": 0.318}, "isotropic_a_MHz": {"HSE06": 16.1, "DD-PBE0": 15.5, "r²SCAN": 28.7, "PBEsol": 8.65, "PBEsol on the mesh": 8.7}, "core's_part_of_a_in_HSE06_MHz": -25.1, "axial_b_MHz": {"HSE06": 25.6, "DD-PBE0": 25.5, "r²SCAN": 25.5, "PBEsol": 22.3, "PBEsol on the mesh": 22.3}, "principal_values_in_HSE06_MHz": [67.3, -9.75, -9.09], "axis_of_b_in_HSE06": "-0.50 0.87 0.00", "quadrupole_coupling_eQVzz/h_MHz": {"HSE06": -4.46, "DD-PBE0": -4.46, "r²SCAN": -4.44, "PBEsol": -4.1, "PBEsol on the mesh": -4.1}, "η_in_HSE06": 0.19}, {"nucleus": "²⁹Si", "count": 1, "role": "the defect's own", "place_Å": "0.74 0.42 0.00", "from_the_nearest_atom_with_the_most_spin_Å": 1.7, "neighbours": "4 N at 1.70 to 1.76 Å", "spin_on_each_atom": {"HSE06": 0.014, "DD-PBE0": 0.014, "r²SCAN": 0.012, "PBEsol": 0.016, "PBEsol on the mesh": 0.016}, "spin_in_its_sphere_in_HSE06": {"s": -0.002, "p": -0.004, "d": 0.01}, "isotropic_a_MHz": {"HSE06": 19.9, "DD-PBE0": 19.6, "r²SCAN": 21.6, "PBEsol": 15.7, "PBEsol on the mesh": 15.6}, "axial_b_MHz": {"HSE06": 0.82, "DD-PBE0": 0.81, "r²SCAN": 0.86, "PBEsol": 0.88, "PBEsol on the mesh": 0.84}, "principal_values_in_HSE06_MHz": [21.6, 19.2, 19.0], "axis_of_b_in_HSE06": "0.45 0.26 0.86"}, {"nucleus": "¹⁴N", "count": 1, "place_Å": "-1.49 -0.88 -1.02", "from_the_nearest_atom_with_the_most_spin_Å": 1.35, "neighbours": "1 N at 1.35 Å and 3 Al at 1.88 to 1.96 Å", "spin_on_each_atom": {"HSE06": 0.326, "DD-PBE0": 0.325, "r²SCAN": 0.318, "PBEsol": 0.306, "PBEsol on the mesh": 0.306}, "spin_in_its_sphere_in_HSE06": {"s": 0.007, "p": 0.22}, "isotropic_a_MHz": {"HSE06": 8.57, "DD-PBE0": 8.14, "r²SCAN": 17.4, "PBEsol": 4.56, "PBEsol on the mesh": 4.59}, "core's_part_of_a_in_HSE06_MHz": -17.5, "axial_b_MHz": {"HSE06": 18.3, "DD-PBE0": 18.3, "r²SCAN": 18.1, "PBEsol": 16.7, "PBEsol on the mesh": 16.7}, "principal_values_in_HSE06_MHz": [45.2, -10.2, -9.27], "axis_of_b_in_HSE06": "-0.50 0.87 0.00", "quadrupole_coupling_eQVzz/h_MHz": {"HSE06": -4.43, "DD-PBE0": -4.43, "r²SCAN": -4.41, "PBEsol": -4.13, "PBEsol on the mesh": -4.13}, "η_in_HSE06": 0.53}, {"nucleus": "²⁷Al", "count": 2, "place_Å": "-2.83 0.25 -0.14", "from_the_nearest_atom_with_the_most_spin_Å": 2.2, "neighbours": "5 N at 1.85 to 2.20 Å", "spin_on_each_atom": {"HSE06": 0.018, "DD-PBE0": 0.018, "r²SCAN": 0.017, "PBEsol": 0.021, "PBEsol on the mesh": 0.02}, "spin_in_its_sphere_in_HSE06": {"s": 0.002, "p": 0.002, "d": 0.008}, "isotropic_a_MHz": {"HSE06": 10.8, "DD-PBE0": 11.3, "r²SCAN": 14.2, "PBEsol": 20.9, "PBEsol on the mesh": 18.8}, "axial_b_MHz": {"HSE06": 2.85, "DD-PBE0": 2.86, "r²SCAN": 2.74, "PBEsol": 2.82, "PBEsol on the mesh": 2.78}, "principal_values_in_HSE06_MHz": [16.5, 8.07, 7.81], "axis_of_b_in_HSE06": "-0.47 0.54 0.70", "quadrupole_coupling_eQVzz/h_MHz": {"HSE06": 12.3, "DD-PBE0": 12.3, "r²SCAN": 11.9, "PBEsol": 12.0, "PBEsol on the mesh": 12.0}, "η_in_HSE06": 0.41}, {"nucleus": "²⁷Al", "count": 1, "place_Å": "-1.17 -0.68 -2.87", "from_the_nearest_atom_with_the_most_spin_Å": 2.9, "neighbours": "4 N at 1.86 to 1.88 Å", "spin_on_each_atom": {"HSE06": 0.0, "DD-PBE0": 0.0, "r²SCAN": -0.001, "PBEsol": 0.001, "PBEsol on the mesh": 0.001}, "spin_in_its_sphere_in_HSE06": {"s": -0.001, "p": -0.003, "d": 0.002}, "isotropic_a_MHz": {"HSE06": -13.0, "DD-PBE0": -12.9, "r²SCAN": -14.4, "PBEsol": -11.3, "PBEsol on the mesh": -11.4}, "axial_b_MHz": {"HSE06": 0.51, "DD-PBE0": 0.51, "r²SCAN": 0.4, "PBEsol": 0.49, "PBEsol on the mesh": 0.47}, "principal_values_in_HSE06_MHz": [-13.6, -13.4, -12.0], "axis_of_b_in_HSE06": "-0.08 -0.05 1.00", "quadrupole_coupling_eQVzz/h_MHz": {"HSE06": 7.04, "DD-PBE0": 7.03, "r²SCAN": 6.65, "PBEsol": 6.49, "PBEsol on the mesh": 6.41}, "η_in_HSE06": 0.29}, {"nucleus": "²⁷Al", "count": 1, "place_Å": "-1.07 -0.63 2.13", "from_the_nearest_atom_with_the_most_spin_Å": 2.17, "neighbours": "5 N at 1.90 to 2.17 Å", "spin_on_each_atom": {"HSE06": -0.003, "DD-PBE0": -0.002, "r²SCAN": -0.003, "PBEsol": -0.001, "PBEsol on the mesh": -0.002}, "spin_in_its_sphere_in_HSE06": {"s": -0.001, "p": -0.002, "d": -0.001}, "isotropic_a_MHz": {"HSE06": -6.28, "DD-PBE0": -6.28, "r²SCAN": -6.67, "PBEsol": -6.17, "PBEsol on the mesh": -6.11}, "axial_b_MHz": {"HSE06": 0.5, "DD-PBE0": 0.51, "r²SCAN": 0.41, "PBEsol": 0.45, "PBEsol on the mesh": 0.44}, "principal_values_in_HSE06_MHz": [-6.8, -6.77, -5.27], "axis_of_b_in_HSE06": "-0.22 -0.13 0.97", "quadrupole_coupling_eQVzz/h_MHz": {"HSE06": -3.6, "DD-PBE0": -3.6, "r²SCAN": -3.44, "PBEsol": -3.27, "PBEsol on the mesh": -3.32}, "η_in_HSE06": 0.95}, {"nucleus": "²⁷Al", "count": 2, "place_Å": "0.49 2.12 2.38", "from_the_nearest_atom_with_the_most_spin_Å": 3.7, "neighbours": "4 N at 1.87 to 1.88 Å", "spin_on_each_atom": {"HSE06": 0.001, "DD-PBE0": 0.001, "r²SCAN": 0.001, "PBEsol": 0.001, "PBEsol on the mesh": 0.001}, "spin_in_its_sphere_in_HSE06": {"p": 0.001}, "isotropic_a_MHz": {"HSE06": 3.91, "DD-PBE0": 3.97, "r²SCAN": 4.19, "PBEsol": 4.76, "PBEsol on the mesh": 3.6}, "axial_b_MHz": {"HSE06": 0.57, "DD-PBE0": 0.57, "r²SCAN": 0.58, "PBEsol": 0.6, "PBEsol on the mesh": 0.62}, "principal_values_in_HSE06_MHz": [5.05, 3.37, 3.32], "axis_of_b_in_HSE06": "0.22 0.78 0.58", "quadrupole_coupling_eQVzz/h_MHz": {"HSE06": 2.56, "DD-PBE0": 2.55, "r²SCAN": 2.42, "PBEsol": 2.4, "PBEsol on the mesh": 2.41}, "η_in_HSE06": 0.64}, {"nucleus": "²⁷Al", "count": 2, "place_Å": "-4.23 -0.67 2.34", "from_the_nearest_atom_with_the_most_spin_Å": 4.21, "neighbours": "4 N at 1.87 to 1.89 Å", "spin_on_each_atom": {"HSE06": 0.002, "DD-PBE0": 0.002, "r²SCAN": 0.002, "PBEsol": 0.002, "PBEsol on the mesh": 0.002}, "spin_in_its_sphere_in_HSE06": {"p": 0.001}, "isotropic_a_MHz": {"HSE06": 3.7, "DD-PBE0": 3.78, "r²SCAN": 4.28, "PBEsol": 4.74, "PBEsol on the mesh": 4.03}, "axial_b_MHz": {"HSE06": 0.5, "DD-PBE0": 0.51, "r²SCAN": 0.57, "PBEsol": 0.61, "PBEsol on the mesh": 0.62}, "principal_values_in_HSE06_MHz": [4.71, 3.27, 3.12], "axis_of_b_in_HSE06": "0.80 0.40 -0.44", "quadrupole_coupling_eQVzz/h_MHz": {"HSE06": 1.03, "DD-PBE0": 1.03, "r²SCAN": 1.03, "PBEsol": 1.01, "PBEsol on the mesh": 0.99}, "η_in_HSE06": 0.93}], "agreement_between_methods": {"about": "Each is against HSE06. The overlap is 1 − Σ|s − s′|/Σ(|s| + |s′|) over all atoms, and is 1 where their spins are the same. The counts and the mean are over the shells above that have a principal value of 5 MHz or more in HSE06, and the mean is of the changes' sizes, in the principal value whose axis lies nearest to that of HSE06's largest. DD-PBE0 has nearly HSE06's share of exact exchange in this host, so their agreement is little test.", "DD-PBE0": {"overlap_of_the_atoms'_spins": 1.0, "shells_with_the_same_sign_of_a": "7 of 7", "same_strongest_shell": true, "mean_change_in_the_largest_principal_value_percent": 1}, "r²SCAN": {"overlap_of_the_atoms'_spins": 0.97, "shells_with_the_same_sign_of_a": "7 of 7", "same_strongest_shell": true, "mean_change_in_the_largest_principal_value_percent": 12}, "PBEsol": {"overlap_of_the_atoms'_spins": 0.93, "shells_with_the_same_sign_of_a": "7 of 7", "same_strongest_shell": true, "mean_change_in_the_largest_principal_value_percent": 22}}, "host_crystal": {"space_group": "P6_3mc", "primitive_cell_Å": ["3.1071 0.0000 0.0000", "-1.5536 2.6908 0.0000", "0.0000 0.0000 4.9789"], "supercell_matrix": [[-4, 0, 0], [1, -2, 2], [2, 5, 0]], "nearest_image_Å": 12.4}, "run_times": ["a rough start in PBEsol or PBEsol+U, an HSE06 relaxation, and the couplings in HSE06 and then in the three other methods, and in PBEsol on a mesh, in VASP (161 atoms): 4,113 s on 16 vCPUs (AMD EPYC)."]}